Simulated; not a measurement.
{"formula": "C10H10N2O3", "space_group": "P2_1", "property": "band gap", "method": {"name": "HSE06, without phonons or spin–orbit coupling, but for the values that name the coupling", "program": "dft", "known_error": "In our tests on crystals of molecules or rare-gas atoms, HSE06's gap was 2 to 4.6 eV narrower than our G₀W₀'s and 3.8 narrower than one measured band gap, though 0.3 above one edge of absorption."}, "notes": ["HSE06's band edges were sought on its k-mesh, at points where the ground state's bands lie at or near their edges, and where its own levels pointed to a narrower gap. So a place that symmetry doesn't fix is usually taken from those bands, and is only rough.", "Coordinates of k are in the reciprocal axes of the conventional cell."], "values": {"band_gap_eV": 4.64, "gap_type": "indirect, but nearly direct", "valence_top_at": "zone-boundary point k = (0.5, 0, 0)", "conduction_bottom_at": "near k = (0.43, 0, −0.33)", "least_direct_gap_eV": 4.66, "least_direct_gap_at": "near k = (0.47, 0, −0.34)", "band_gap_with_spin_orbit_eV": 4.64}, "structure": {"cell": {"a": 4.565, "b": 10.238, "c": 10.069, "beta": 101.97}, "sites": [["C", "2a", 0.0051, 0.0046, 0.4342], ["C", "2a", 0.0116, 0.015, 0.2974], ["C", "2a", 0.0669, 0.5, 0.9259], ["C", "2a", 0.1886, 0.5807, 0.1642], ["C", "2a", 0.2018, 0.465, 0.0709], ["C", "2a", 0.2011, 0.0848, 0.522], ["C", "2a", 0.2148, 0.0976, 0.2517], ["C", "2a", 0.3657, 0.6986, 0.1324], ["C", "2a", 0.3958, 0.1716, 0.4757], ["C", "2a", 0.4082, 0.1791, 0.3393], ["H", "2a", 0.0429, 0.1115, 0.841], ["H", "2a", 0.0656, 0.3854, 0.1005], ["H", "2a", 0.15, 0.4397, 0.5306], ["H", "2a", 0.2013, 0.0818, 0.6296], ["H", "2a", 0.2959, 0.1194, 0.0502], ["H", "2a", 0.2757, 0.5506, 0.2689], ["H", "2a", 0.3395, 0.3921, 0.815], ["H", "2a", 0.4395, 0.7448, 0.6971], ["H", "2a", 0.4594, 0.7329, 0.4508], ["H", "2a", 0.5144, 0.3404, 0.0437], ["O", "2a", 0.4159, 0.7884, 0.2179], ["O", "2a", 0.4476, 0.7005, 0.019], ["O", "2a", 0.503, 0.4276, 0.0863], ["N", "2a", 0.1615, 0.4577, 0.817], ["N", "2a", 0.1629, 0.0819, 0.1125]], "relaxed_in": "r²SCAN+rVV10", "starting_structure": "a measured one from the Crystallography Open Database"}, "ground_state": {"method": "r²SCAN+rVV10", "program": "dft", "energy_above_hull_meV_per_atom": 168, "band_gap_eV": 3.9, "magnetic_order": "none"}, "notes_on_the_results": {"notes": ["At their nearest, the two edges' k-points lie 0.25 Å⁻¹ apart.", "Spin–orbit coupling doesn't change the gap in r²SCAN on this structure, and so is taken not to change HSE06's.", "The remaining notes are on the crystal's structure and ground state.", "Its volume ends 5% smaller than in the measured structure from which it began. The calculation leaves out thermal and zero-point expansion."]}, "run_times": {"this_property": ["HSE06 single point with band energies (50 atoms, 12 k-points, bands at 8 k-points): 42 s on 16 vCPUs (Intel Xeon).", "r²SCAN single point, 2 runs (50 atoms): 11 s (24 k-points) and 26 s (84 k-points) on 16 vCPUs (Intel Xeon).", "r²SCAN single point with band energies, 3 runs (50 atoms, 24 k-points): from 14 s (bands at 11 k-points) to 26 s (bands at 74 k-points) on 16 vCPUs (Intel Xeon), summing to 60 s.", "r²SCAN+SOC single point with band energies (50 atoms, 24 k-points, with a search for the band edges over many further k-points): 2.3 min on 16 vCPUs (Intel Xeon).", "Together these used 74 vCPU-minutes.", "Of these, the runs added for a study of the band edges with spin–orbit coupling (methods run: r²SCAN, r²SCAN+SOC) used 63 vCPU-minutes.", "A calculation may also rest on runs that weren't added for it."]}}